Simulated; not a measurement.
{"property": "core-level binding energies and their shifts (XPS)", "surface": "bare Co(0001)", "species": "GaEt3 (triethylgallium), adsorbed whole. Its Ga is bonded to 3 Co of the surface, in a hollow with an atom of the next layer beneath it.", "structure_from": "r²SCAN+rVV10 in our DFT code relaxed it, after a search with a learned potential. It's the lowest structure found in which the adsorbate stays whole, but the search also met a lower product of a reaction. In that functional it lies at -1.62 eV from the clean slab and the free adsorbate.", "series": ["Core levels after adsorption of compounds of Ga on bare Co(0001), changing the ligands", "Core levels after adsorption of GaEt3 on the close-packed faces of bare metals, changing the metal", "Core levels after adsorption of GaEt3 on the metals, nitrides and oxides that meet in selective deposition, changing the surface"], "slab": "The slab was cut from the bulk crystal, with 4 atomic layers. The lowest 2 are held at the bulk's places. Here its cell has 64 Co, Ga, 6 C and 15 H in all, on 0.84 nm², which makes 1.19 of the added species per nm².", "definition": "A binding energy is the energy that takes one electron out of that atom's core shell, with the other electrons relaxed and the nuclei held, as in the main line of an X-ray photoelectron spectrum (XPS). It counts from the Fermi level. For a shift from a gas, the clean face's work function is added. A shift is this line less the other, so that a positive one is a higher binding energy. Its initial-state part is the change in the depth of the shell's Kohn–Sham level without a hole, and its final-state part is the rest, which is negative where the hole is better screened. Satellites, multiplets and vibrations are left out.", "method": "Plane-wave PAW DFT in VASP 6.6.1, in r²SCAN, RPBE and PBEsol, all on that one structure, with a cutoff of 450 eV, real-space projectors, Gaussian smearing of 0.15 eV, a shifted 3×3 mesh, and the Coulomb kernel cut off across the vacuum. The PAW files are Co, Ga_d, C and H. Each energy is the difference of two self-consistent total energies, with and without the hole (ΔSCF). The hole is spherical and has no spin, and the rest of the core is frozen. The runs are spin-polarised, with a free moment. The electron goes to the Fermi level. Our own classical correction, for a charge and its mirror image with the calculated dipole, takes out the repulsion of the hole's periodic images. Charges are Bader's, from critic2, and count the hole's own. They're only a rough guide to a shift, since a hole makes its atom's basin swell, and the border between two atoms of one element moves easily. So a species' gain of Bader electrons overstates what the hole draws from the slab, most of all where its atom is bonded to the surface. A bond here is a distance within about 0.4 Å of the sum of two covalent radii.", "scale": "The calculation gives only differences, so each functional is made to match one measured line of each element, which no shift depends on: Ga 2p3/2 at 1116.4 eV from the Fermi level in gallium (as given by the X-Ray Data Booklet); C 1s at 290.84 eV in CH4 gas (as given by Wang and Chong, 2025); Co 2p3/2 at 778.06 eV from the Fermi level in CoTe₂ (as given by Shelke et al., 2025).", "known_errors": "Our lab check was on faces of metals, clean and with atoms or small molecules. r²SCAN missed 19 measured shifts of the substrate's own top atoms by 0.07 eV on average, or 20% of their mean size (RPBE by 0.06 eV and PBEsol by 0.06 eV), and by 0.1 at most, and had the right sign in 15 of the 15 of 0.2 eV or more. It missed 34 binding energies by 0.20 eV on average, or 0.05% (RPBE by 0.26 eV and PBEsol by 0.27 eV), and by 0.7 at most. In a change of those from one species or surface to another it missed by 0.29 eV, or 23% of the changes' mean size. That met our own marks. It had no case like this one, with such a species on this sort of substrate, so these values' errors may be larger. The scale of Ga and Co is set in a metallic crystal, and carries over to other materials less well. On such scales r²SCAN's binding energies of gases were off from measurements by -0.1 to +0.1 eV for Sn, -1.2 to -0.3 eV for Ti, -1.1 to -0.3 eV for Cr, +0.3 to +0.4 eV for Fe and +0.2 to +0.9 eV for Co (at most 0.3%), and no other element was tested. A distance between such a line and another element's has that error too, and shifts between like compounds should be surer. On the molecules by which we chose the PAW files, r²SCAN's shifts differed on average from those of all-electron PySCF, whose whole core relaxes, by 0.04 eV for Ga (2%; 4 molecules; 0.29 eV in the final-state part alone), 0.05 eV for C (1%; 10 molecules; 0.03 eV in the final-state part alone) and 0.04 eV for Co (5%; 2 molecules; 0.17 eV in the final-state part alone). In tests on Al, Cu or Ru, a line moved by 0.02 eV on average and 0.07 at most with the holes twice as far apart, at the same coverage (6 holes, in PBEsol); by 0.01 eV on average and 0.02 at most with a finer k-mesh (6 holes, in PBEsol); by 0.04 eV on average and 0.14 at most with a cutoff of 600 eV and exact projectors (6 holes, in r²SCAN). At the top of a tall species the holes' distance moved one by 0.11 eV. No thicker slab of a metal was tested. No shift of a surface species from a free molecule was checked against measurements, and such a one also has the error of the face's vacuum level. The lines are for this coverage, and include the field of the species in the other cells. In three PBEsol tests outside metals, a quarter of the coverage moved a line by 0.14 to 0.37 eV, or 14 to 27% of the species' change to the vacuum level. A line also depends on its structure: bonds 0.02 Å shorter moved one molecule's Hf 4f by 0.22 eV.", "substrate": {"about": "Its own lines are of a hole in a supercell of 36 atoms of the bulk crystal, at the slab's calculated lattice. The scales' crystals have lattices of their own, so even a pure metal's line can differ a little from the one that sets its scale.", "binding_energy_eV": {"Co 2p3/2": {"r²SCAN": 778.42, "RPBE": 778.29, "PBEsol": 778.35}}, "clean_face's_work_function_eV": {"r²SCAN": 5.01, "RPBE": 4.78, "PBEsol": 5.1}, "work_function_with_the_species_in_r²SCAN_eV": 4.23}, "lines": [{"line": "Ga 2p3/2", "atom": "Ga1", "which_is": "Ga in GaEt3, bonded to 3 C, and to 3 Co of the surface", "atoms_like_it_with_itself": 1, "bond_lengths_ang": {"C": [2.0, 2.05, 2.05], "surface Co": [2.56, 2.57, 2.58]}, "height_over_the_clean_face's_outermost_heavy_atom_ang": 2.2, "binding_energy_eV": {"r²SCAN": 1115.63, "RPBE": 1115.65, "PBEsol": 1115.59}, "shifts": [{"from": "free GaEt3's Ga bonded to 3 C", "eV": {"r²SCAN": -2.11, "RPBE": -2.18, "PBEsol": -1.97}, "initial-state_part_in_r²SCAN_eV": 0.7, "final-state_part_in_r²SCAN_eV": -2.81}], "in_r²SCAN": {"bader_charge_without_and_with_the_hole_e": [0.97, 1.02], "species'_gain_of_bader_electrons_with_the_hole": 0.82, "correction_for_the_hole's_images_already_included_eV": -0.01}}, {"line": "C 1s", "atom": "C2", "which_is": "C in GaEt3, bonded to 2 H, C and Ga", "atoms_like_it_with_itself": 1, "bond_lengths_ang": {"H": [1.09, 1.1], "C": [1.52], "Ga": [2.0]}, "height_over_the_clean_face's_outermost_heavy_atom_ang": 3.3, "binding_energy_eV": {"r²SCAN": 283.22, "RPBE": 283.3, "PBEsol": 283.32}, "shifts": [{"from": "free GaEt3's C bonded to 2 H, C and Ga", "eV": {"r²SCAN": -1.25, "RPBE": -1.37, "PBEsol": -1.19}, "initial-state_part_in_r²SCAN_eV": 0.89, "final-state_part_in_r²SCAN_eV": -2.14}], "in_r²SCAN": {"bader_charge_without_and_with_the_hole_e": [-0.31, -1.15], "species'_gain_of_bader_electrons_with_the_hole": 0.55, "correction_for_the_hole's_images_already_included_eV": -0.09}}, {"line": "C 1s", "atom": "C3", "which_is": "C in GaEt3, bonded to 2 H, C and Ga", "atoms_like_it_with_itself": 2, "bond_lengths_ang": {"H": [1.1, 1.13], "C": [1.53], "Ga": [2.05]}, "height_over_the_clean_face's_outermost_heavy_atom_ang": 2.6, "binding_energy_eV": {"r²SCAN": 283.13, "RPBE": 283.21, "PBEsol": 283.27}, "shifts": [{"from": "free GaEt3's C bonded to 2 H, C and Ga", "eV": {"r²SCAN": -1.34, "RPBE": -1.45, "PBEsol": -1.23}, "initial-state_part_in_r²SCAN_eV": 1.4, "final-state_part_in_r²SCAN_eV": -2.74}], "in_r²SCAN": {"bader_charge_without_and_with_the_hole_e": [-0.4, -1.17], "species'_gain_of_bader_electrons_with_the_hole": 0.58, "correction_for_the_hole's_images_already_included_eV": -0.03}}, {"line": "C 1s", "atom": "C4", "which_is": "C in GaEt3, bonded to 3 H and C", "atoms_like_it_with_itself": 3, "bond_lengths_ang": {"H": [1.09, 1.09, 1.1], "C": [1.53]}, "height_over_the_clean_face's_outermost_heavy_atom_ang": 3.3, "binding_energy_eV": {"r²SCAN": 284.19, "RPBE": 284.24, "PBEsol": 284.16}, "shifts": [{"from": "free GaEt3's C bonded to 3 H and C", "eV": {"r²SCAN": -1.12, "RPBE": -1.25, "PBEsol": -1.08}, "initial-state_part_in_r²SCAN_eV": 1.0, "final-state_part_in_r²SCAN_eV": -2.12}], "in_r²SCAN": {"bader_charge_without_and_with_the_hole_e": [0.05, -1.1], "species'_gain_of_bader_electrons_with_the_hole": 0.49, "range_of_the_like_atoms'_initial-state_shifts_from_this_one_eV": [-0.15, 0.08], "correction_for_the_hole's_images_already_included_eV": -0.08}}, {"line": "Co 2p3/2", "atom": "Co5", "which_is": "surface Co bonded to 9 Co, and to Ga of the species", "atoms_like_it_with_itself": 3, "bond_lengths_ang": {"Co": "2.46 to 2.54", "species Ga": [2.56]}, "height_over_the_clean_face's_outermost_heavy_atom_ang": 0.2, "doubt": "The atom has a moment, so its measured line is split by the hole's spin, and this is only about the mean of those parts.", "binding_energy_eV": {"r²SCAN": 778.3, "RPBE": 778.13, "PBEsol": 778.18}, "shifts": [{"from": "the substrate's own line", "eV": {"r²SCAN": -0.12, "RPBE": -0.16, "PBEsol": -0.17}, "initial-state_part_in_r²SCAN_eV": -0.17, "final-state_part_in_r²SCAN_eV": 0.05}], "in_r²SCAN": {"bader_charge_without_and_with_the_hole_e": [0.06, -0.03], "moment_without_and_with_the_hole_muB": [1.79, 0.48], "range_of_the_like_atoms'_initial-state_shifts_from_this_one_eV": [-0.01, 0.08], "correction_for_the_hole's_images_already_included_eV": 0.0}}], "agreement_of_the_functionals": {"shifts_whose_sign_they_agree_on": 5, "shifts_whose_sign_they_disagree_on": 0, "their_mean_span": "0.17 eV, or 14% of the shifts' mean size"}, "clean_face's_top_atoms'_binding_energies_in_r²SCAN_eV": ["Co bonded to 9 Co, 0.0 Å deep: 778.28", "Co bonded to 12 Co, 1.9 Å deep: 778.47"], "structure": {"about": "In Å, with z along the outward normal. The atoms with lines are numbered, and the rest of the species and the slab's nearest atoms follow.", "cell_ang": [[9.853, 0.0, 0.0], [-4.927, 8.533, 0.0], [0.0, 0.0, 21.0]], "atoms": ["Ga1 0.00 0.00 0.00", "C2 -1.41 -0.85 1.13", "C3 0.03 2.02 0.36", "C4 -1.25 2.49 1.04", "Co5 1.39 -0.63 -2.06", "C 2.75 0.10 1.15", "C 1.84 -0.84 0.36", "H 3.70 -0.38 1.42", "H 3.00 1.00 0.57", "H 2.27 0.43 2.08", "H 1.58 -1.74 0.93", "H 2.46 -1.27 -0.47", "H -1.40 1.98 2.00", "H -1.23 3.57 1.24", "H -2.13 2.29 0.43", "H 0.27 2.75 -0.46", "H 0.91 2.13 1.00", "C -1.56 -2.36 1.06", "H -2.05 -2.67 0.12", "H -0.60 -2.89 1.09", "H -2.19 -2.75 1.87", "H -1.10 -0.56 2.14", "H -2.37 -0.35 0.95", "Co 0.12 1.57 -2.04", "Co 1.38 3.69 -2.24", "Co 2.61 -2.75 -2.24", "Co 3.86 -0.60 -2.25", "Co -2.32 -2.73 -2.22", "Co 3.83 -4.85 -2.25", "Co 0.13 -2.74 -2.23", "Co 1.36 -2.00 -4.12", "Co 2.58 0.11 -4.12", "Co 2.62 1.54 -2.24", "Co 0.15 0.13 -4.10", "Co -1.11 -0.60 -2.24", "Co 7.51 1.53 -2.23", "Co 6.29 3.67 -2.23", "Co 3.84 3.66 -2.23", "Co 6.30 -0.60 -2.24", "Co 5.07 -2.73 -2.24", "Co 3.83 -2.02 -4.16", "Co 1.35 2.24 -4.11", "Co 5.07 1.54 -2.23", "Co -1.10 -2.02 -4.16"]}, "run_times": ["the ground state of a slab in VASP, in PBEsol and then RPBE and then r²SCAN (86 atoms): 5,218 s on 16 vCPUs (Intel Xeon).", "a core hole of a slab in VASP, in PBEsol and then RPBE and then r²SCAN, 5 runs (86 atoms): 4,620 to 7,715 s each on 16 vCPUs (AMD EPYC, Intel Xeon)."]}